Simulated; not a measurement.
{"formula": "HfTaCr4", "space_group": "F-43m", "property": "relaxed structure and formation energy", "method": {"name": "r²SCAN", "program": "dft", "known_error": "On alloys and other crystals with few anions or none in our tests, it missed measured formation enthalpies by 0.05 eV per atom and volumes by 1.5% on average. Its competing phases and elements may have used any of our builds. Put on one zero, their energies agreed within 0.13 meV per atom in nine of ten, but about one magnetic run in fifty ended in another state."}, "notes": ["A learned potential took the relaxation's first steps, and DFT finished it. No distortion of lower symmetry was looked for, except any that an order of spins or orbitals brings, so the crystal may be unstable against one.", "The values with spin–orbit coupling rest on a further run, with no atom moved. All the others leave it out.", "The hull is built from a list of measured and predicted phases of these elements, in the same method. Most of those were relaxed by a learned potential and then loosely by DFT, which in a few left the potential's cell as it was.", "In our tests the cohesive energies of 22 transition metals missed by 0.4 eV per atom on average, and a compound carries its elements' errors in proportion.", "The states at the Fermi level are averaged over about 0.1 eV.", "Our list of phases has no other structure of this formula, so none was compared.", "r²SCAN puts the magnetic metals Cr, Fe and Co too low in energy beside many of their compounds, so one that has been made can seem unstable, most of all where that element is among its competing phases. In our tests, the formation energies of CoSb, Co₂P, Zr₂Co, HfCo₂, FeGe, FeSi and Cr₃Si lay about 0.1 to 0.2 eV per atom above measured ones, but those of Pt's alloys with Cr or Fe (CrPt₃, FePt, FePt₃ and Fe₃Pt) lay about as far below."], "values": {"formation_energy_eV_per_atom": 0.064, "energy_above_hull_meV_per_atom": 66, "cohesive_energy_eV_per_atom": 4.65, "band_gap_eV": 0.0, "states_at_fermi_level_per_eV_per_atom": 0.52, "unenhanced_sommerfeld_coefficient_mJ_per_K2_per_mol_of_atoms": 1.23, "density_g_per_cm3": 11.13, "volume_Å3_per_atom": 14.11, "magnetic_order": "none", "formation_energy_with_spin_orbit_eV_per_atom": 0.059, "band_gap_with_spin_orbit_eV": 0.0, "states_at_fermi_level_with_spin_orbit_per_eV_per_atom": 0.53, "dimensions_of_bonding": 3, "is_polar": false, "nearest_neighbours_Å": {"Cr–Cr": 2.46, "Hf–Cr": 2.89, "Ta–Cr": 2.89}, "neighbours": {"Hf": "12 Cr at 2.89 Å and 4 Ta at 3.02 Å", "Ta": "12 Cr at 2.89 Å and 4 Hf at 3.02 Å", "Cr": "6 Cr (3 at 2.46 and 3 at 2.47 Å), 3 Ta at 2.89 Å and 3 Hf at 2.89 Å [icosahedron]"}, "lowest_mixture_of_other_formulas": [{"formula": "Cr", "share_of_atoms": 0.667}, {"formula": "Ta", "space_group": "P-42_1m", "share_of_atoms": 0.167, "formation_energy_eV_per_atom": -0.01, "lies_below_the_elements_reference": true, "structure_is_from": "the Materials Project"}, {"formula": "Hf", "share_of_atoms": 0.167}], "energy_above_that_mixture_meV_per_atom": 66}, "structure": {"cell": {"a": 6.97}, "sites": [["Hf", "4a", 0, 0, 0], ["Ta", "4c", 0.25, 0.25, 0.25], ["Cr", "16e", 0.6248, 0.6248, 0.6248]], "relaxed_in": "r²SCAN", "before_relaxation": {"source": "a calculated one, made by putting other elements into a structure from the Materials Project or the Crystallography Open Database and relaxing it with the learned potential PET-OMat", "space_group": "F-43m", "cell": {"a": 7.006}, "sites": [["Hf", "4a", 0, 0, 0], ["Ta", "4c", 0.25, 0.25, 0.25], ["Cr", "16e", 0.6249, 0.6249, 0.6249]]}}, "notes_on_the_results": {"notes": ["The formation energy is relative to hcp Hf, bcc Ta and antiferromagnetic bcc Cr.", "The relaxed crystal is itself among the listed phases, one from OQMD.", "No lower state came from starting with parallel or opposed spins."]}, "run_times": {"relaxation_and_ground_state": ["r²SCAN single point, 5 runs: from 6 s (6 atoms, 8×8×8 k-mesh, light settings) to 65 s (12 atoms, 256 k-points, spin-polarised, light settings) on 4 vCPUs (Intel Xeon), summing to 2.6 min.", "r²SCAN relaxation (6 atoms, 432 k-points, 4 steps): 9 s on 4 vCPUs (Intel Xeon Platinum 8488C).", "r²SCAN single point, 14 runs (light settings): from 6 s (6 atoms, 7×7×7 k-mesh) to 50 s (12 atoms, 216 k-points, spin-polarised) on 4 vCPUs (AMD EPYC), summing to 5.7 min.", "r²SCAN relaxation, 3 runs (12 atoms): from 16 s (216 k-points, 5 steps) to 61 s (245 k-points, spin-polarised, 9 steps) on 16 vCPUs (AMD EPYC), summing to 2.2 min.", "r²SCAN single point with band energies (6 atoms, 8×8×8 k-mesh, bands at 96 k-points): 12 s on 4 vCPUs (Intel Xeon 6975P-C).", "r²SCAN single point with density of states (6 atoms, 6×6×6 k-mesh, 12×12×12 k-mesh for the density of states): 5 s on 4 vCPUs (Intel Xeon 6975P-C).", "r²SCAN+SOC single point with density of states (6 atoms, 6×6×6 k-mesh, 12×12×12 k-mesh for the density of states): 17 s on 4 vCPUs (AMD EPYC 9R45).", "Together these used 72 vCPU-minutes."]}}